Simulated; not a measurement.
{"formula": "CrWO4", "space_group": "Cmmm", "property": "surface energy and band edges", "of": {"face": "(0 1 0)", "termination": "O, with CrWO2 at 1.26 Å beneath it as cut"}, "method": {"name": "r²SCAN+U (U = 1 eV on Cr and 3 eV on W) on a slab", "program": "dft"}, "notes": ["Those differ slightly, which adds to the error of any difference between the runs, and can by itself fail a check.", "The cut breaks 10.1 Cr–O (1.98 Å) bonds per nm², for the two new faces together.", "In the slab, the orbitals that have a U started from the crystal's own filling. The free atoms were slightly shaken. The outer ions' other fillings weren't searched, and one may lie lower.", "The slab is bare and stoichiometric. A learned potential (PET-OMat) chose its cut and starting positions, from which r²SCAN+U relaxed it.", "The values leave out spin–orbit coupling.", "The remaining notes are on the crystal's structure and ground state.", "The gap in r²SCAN+U may be too narrow, but a U on Mo or W can also open a gap in a crystal that is really a metal.", "The magnetic orders were compared without spin–orbit coupling, which is strong on W, and can change which is lowest.", "r²SCAN+U can choose the wrong magnetic order, or give one to a crystal that really has none."], "caution": "Some of these results are doubtful; see the notes after them.", "structure": {"cell": {"a": 6.367, "b": 6.48, "c": 3.109}, "sites": [["Cr", "2a", 0, 0, 0], ["W", "2c", 0.5, 0, 0.5], ["O", "4h", 0.1997, 0, 0.5], ["O", "4i", 0, 0.305, 0]], "relaxed_in": "r²SCAN+U (U = 1 eV on Cr and 3 eV on W)", "starting_structure": "a calculated one from the Materials Project", "slab": {"atoms": 24, "thickness_A": 13.0, "surface_cell": {"a": 3.11, "b": 6.37, "gamma": 90.0}}}, "values": {"surface_energy_J_per_m2": null, "ionisation_energy_eV": null, "electron_affinity_eV": null}, "ground_state": {"method": "r²SCAN+U", "program": "dft", "energy_above_hull_meV_per_atom": 0, "magnetic_order": "ferromagnetic"}, "notes_on_the_results": {"notes": ["The slab, or the cell that it's set against, may not have kept the crystal's state of spins and orbitals, since the slab has under a quarter of that cell's gap. So its figures are unreliable, and none is given as a value.", "The remaining notes are on the crystal's structure and ground state.", "The gap depends on the magnetic order: on the k-points of the final runs in r²SCAN+U, an order with opposed spins at +12.1 meV per Cr or W atom has a gap about 0.5 eV wider than the given order's.", "A U works against bonds between atoms of Mo or W, and favours moments in their place: in our tests with r²SCAN, it removed the pairs of MoO₂'s measured structure, and took the real La₂Mo₂O₇ from 9 to 67 meV per atom above the hull. Here such atoms have moments and lie near enough to bond, so those moments, the structure and any gap may be false, and the crystal may seem more stable than it is."], "on_the_method": {"known_error": "None applies, since it gives no value."}}, "run_times": {"this_property": ["The learned potential PET-OMat, first guess at the structure, which DFT may not use (6 atoms): 13 s on 4 vCPUs (AMD EPYC).", "The learned potential PET-OMat, screening and relaxations of candidate slabs, 3 runs (at most 96 atoms): from 32 s (1 face) to 5.3 min (13 faces) on 16 vCPUs, summing to 6.5 min.", "r²SCAN+U relaxation in a fixed cell, 9 runs (spin-polarised): from 23 s (6 atoms, 550 k-points, 6 steps) to 2.2 min (24 atoms, 72 k-points, cell with vacuum, 6 steps) on 16 vCPUs (AMD EPYC), summing to 11 min.", "r²SCAN+U single point, 3 runs (6 atoms, spin-polarised): from 21 s (550 k-points) to 35 s (588 k-points) on 4 vCPUs (AMD EPYC), summing to 78 s.", "r²SCAN+U single point, 7 runs (spin-polarised): from 18 s (24 atoms, 12 k-points, cell with vacuum) to 2.6 min (24 atoms, 162 k-points, cell with vacuum) on 16 vCPUs (AMD EPYC), summing to 8.2 min.", "r²SCAN+U single point with band energies (36 atoms, 42 k-points, bands at 38 k-points, spin-polarised, cell with vacuum): 2.4 min on 16 vCPUs (AMD EPYC).", "r²SCAN+U single point with band energies, 2 runs (6 atoms, bands at 1 k-point, spin-polarised): 8 s (128 k-points) and 14 s (432 k-points) on 4 vCPUs (AMD EPYC).", "HSE06 single point (6 atoms, 128 k-points, spin-polarised): 14 s on 16 vCPUs (AMD EPYC).", "PBEsol+U single point, 2 runs (6 atoms, 54 k-points, spin-polarised): 5 to 6 s each on 4 vCPUs (AMD EPYC).", "PBEsol+U search for the lowest filling of the orbitals (6 atoms, 54 k-points, spin-polarised, light settings): 10 s on 4 vCPUs (AMD EPYC).", "HSE06 single point, 2 runs (spin-polarised): 29 s (6 atoms, 128 k-points) and 16 min (24 atoms, 12 k-points, cell with vacuum) on 16 vCPUs (AMD EPYC).", "HSE06 single point with band energies (6 atoms, 128 k-points, bands at 3 k-points, spin-polarised): 15 s on 16 vCPUs (AMD EPYC).", "Together these used 12 vCPU-hours.", "These runs were for 3 cuts of its faces together."]}}